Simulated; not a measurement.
{"formula": "TaMnSi", "space_group": "P-62m", "property": "plasma frequency and Fermi velocity", "method": {"name": "r²SCAN", "program": "The DFT code and BoltzTraP2 26.3.1", "known_error": "In our tests on 28 metals, its plasma frequencies missed the measured ones by 13% in the median and were mostly too high, most of all in the magnets Fe and FeSn, at 1.7 and 2.6 times the measured."}, "notes": ["BoltzTraP2 interpolated the bands from 2540 irreducible k-points. The sums over the Fermi surface are at 300 K, without spin–orbit coupling, averaged over magnetic domains. The plasma frequency is Drude's, unscreened. All electrons are taken to have one mean free path λ, which isn't calculated. Correlations that make electrons heavier are left out.", "These are the figures of the magnetic order that is given, and can change much with that order.", "The remaining notes are on the crystal's structure and ground state.", "A real form can lie above another if it is made at high pressure or temperature. DFT can also misrank two forms, as r²SCAN puts rutile above anatase, and hcp Co above bcc.", "A non-collinear magnetic order, of which none was calculated, may be lower.", "r²SCAN can give a metal moments that are too large, or that the real one lacks, and can choose the wrong order."], "caution": "The crystal's structure or ground state is in some doubt; see the notes after the results.", "values": {"plasma_frequency_eV": 1.77, "rms_fermi_velocity_1e5_m_per_s": 1.84, "resistivity_times_mean_free_path_1e-16_ohm_m2": 31.3, "lowest_plasma_frequency_eV": 1.58, "highest_plasma_frequency_eV": 2.09, "resistivity_times_mean_free_path_along_best_axis_1e-16_ohm_m2": 22.5, "resistivity_times_mean_free_path_along_worst_axis_1e-16_ohm_m2": 38.8}, "structure": {"cell": {"a": 6.442, "c": 3.516}, "sites": [["Ta", "3f", 0.4114, 0, 0], ["Mn", "3g", 0.7502, 0, 0.5], ["Si", "1a", 0, 0, 0], ["Si", "2d", "1/3", "2/3", 0.5]], "relaxed_in": "r²SCAN", "starting_structure": "a calculated one from the Materials Project"}, "ground_state": {"method": "r²SCAN", "program": "dft", "energy_above_hull_meV_per_atom": 24, "magnetic_order": "antiferromagnetic"}, "notes_on_the_results": {"notes": ["The plasma frequency is 1.58 eV in the ab plane and 2.09 along c, with a root mean square of 1.77. On their own k-mesh, these sums have 0.50 states per eV and atom at the Fermi level.", "The resistivity times λ is 38.8 × 10⁻¹⁶ Ω m² in the ab plane and 22.5 along c, with a harmonic mean of 31.3.", "The remaining notes are on the crystal's structure and ground state.", "The crystal lies 24 meV per atom above another structure of this formula, one built by analogy with a form of TaFeSi, in space group Pnma.", "In its magnetic order, a distortion shifts atoms by up to 0.02 Å, which is averaged out in the structure that is given."]}, "run_times": {"this_property": ["r²SCAN single point with band energies, 14 runs (18 atoms, 448 k-points, spin-polarised): from 89 s (bands at 60 k-points) to 2.9 min (bands at 320 k-points) on 16 vCPUs (AMD EPYC), summing to 29 min.", "BoltzTraP2, band interpolation and Boltzmann transport, 5 runs (18 atoms, 18 bands): from 5 s (153 irreducible k-points) to 38 s (2,540 irreducible k-points) on 4 vCPUs (AMD EPYC), summing to 66 s.", "Together these used 7.7 vCPU-hours."]}}